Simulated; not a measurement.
{"material": "amorphous P₂Si₂O₉ on GaN", "family": "amorphous insulators on GaN and silicon carbide", "design": {"channel": "GaN", "host": "P", "guest": "Si", "share": 0.5, "nitrogen": 0}, "what": "one periodic stack of amorphous P₂Si₂O₉ and GaN(0001), with two interfaces", "formula": "Ga120H18N120O90P18Si18", "method": "Quenched from the melt with the learned potential PET-MAD, and partly relaxed in r²SCAN with the channel's inner planes held. The barriers use this stack's line-up, HSE06 edges for the channel, and dielectric-dependent PBE0 edges for the vibrating glass. The channel is two mirrored halves, whose backs are capped with hydrogen and face each other across a gap.", "check_against_measurements": {"summary": "Barriers for holes were compared with 18 photoemission values from three groups, mostly of simple oxides on GaN. A change of insulator within one group's values was 0.63 eV off, against 1.03 eV for predicting no change, but among the metal oxides alone it was hardly better than predicting no change. Barriers for electrons failed the same check (1.6 eV off, no better than no change), and oxynitrides, the interface's own dipole and the other properties are unchecked.", "properties": {"barrier for holes": {"bar": "missed, with an error in a change of 0.63 eV, where 0.5 was allowed and predicting no change gives 1.03", "least_change_taken_as_resolved": "0.65 eV"}}, "failed": {"barrier for electrons": "an error in a change of 1.63 eV, against a bar of 0.50 and 1.60 for predicting no change"}}, "known_limit": "Against 12 measured cases on GaN and SiC, ten of this method's conduction edges were within about 0.8 eV, as often high as low. MgO's was about 3 eV too low, and that of an oxide of Al and Ti 1.5 eV too high. So a change in the barrier for electrons between insulators was no better than predicting none.", "caveats": ["By our own rule, a cell is partly crystallised if its cations' strongest Bragg peak is over half a perfect crystal's. Glassy ones have 0.15 to 0.4 of it, and some lie between.", "The hybrid's gaps of these glasses can miss those of real films by about 2 eV either way. Silica's is 9.9 eV against a measured 8.9 (Afanas'ev and Stesmans, 2000), and MgO's barriers on GaN are 2.3 eV for holes and 0.1 for electrons, against a measured 1.2 and 2.8 (Supardan and colleagues, 2019)."], "against_photoemission": "This very pair wasn't compared. In the check's SiO₂ on GaN, the barrier for holes is within 0.1 eV of the median of 2 series of measurements (whose values span 1.2 eV). This design may miss by another amount.", "quench_ps": 13.8, "partly_crystallised": false, "strongest_bragg_peak_of_the_cations": 0.243, "barriers_ev": {"electrons": 3.849, "holes": 2.195}, "r2scan_gap_at_one_k_point_ev": 0.96, "largest_force_left_ev_angstrom": 0.029, "structure_from_learned_potential": {"lattice_angstrom": [[9.567, 5.524, 0.0], [-9.567, 5.524, 0.0], [0.0, 0.0, 47.457]], "sites_fractional": [["Ga", 0.9929, 0.4924, 0.594], ["Ga", 0.1666, 0.8328, 0.5894], ["Ga", 0.9994, 0.9966, 0.5893], ["Ga", 0.1714, 0.3352, 0.5922], ["Ga", 0.3371, 0.6752, 0.5926], ["Ga", 0.3312, 0.1623, 0.5901], ["Ga", 0.4979, 0.5033, 0.5899], ["Ga", 0.6735, 0.8312, 0.5888], ["Ga", 0.5018, 0.0025, 0.5884], ["Ga", 0.6593, 0.3322, 0.5937], ["Ga", 0.8346, 0.6665, 0.5884], ["Ga", 0.8304, 0.1581, 0.5938], ["N", 0.1631, 0.6609, 0.5796], ["N", 0.3327, 0.9967, 0.5762], ["N", 0.1662, 0.1673, 0.5781], ["N", 0.3308, 0.5059, 0.5779], ["N", 0.5043, 0.834, 0.5776], ["N", 0.496, 0.3347, 0.5776], ["N", 0.666, 0.6614, 0.5763], ["N", 0.837, 0.0014, 0.5761], ["N", 0.6701, 0.171, 0.5788], ["N", 0.8293, 0.494, 0.5787], ["N", 0.0015, 0.8327, 0.5751], ["N", 0.9992, 0.3282, 0.5803], ["Ga", 0.1658, 0.6649, 0.5373], ["Ga", 0.3329, 0.9996, 0.5356], ["Ga", 0.1666, 0.1671, 0.5367], ["Ga", 0.3325, 0.5008, 0.5367], ["Ga", 0.5002, 0.8327, 0.5363], ["Ga", 0.5002, 0.3338, 0.5367], ["Ga", 0.6665, 0.6657, 0.5356], ["Ga", 0.8343, 0.0012, 0.5359], ["Ga", 0.6685, 0.1685, 0.5372], ["Ga", 0.8327, 0.4981, 0.5372], ["Ga", 0.0003, 0.8336, 0.5352], ["Ga", 0.9997, 0.3321, 0.538], ["N", 0.0, 0.5, 0.523], ["N", 0.1667, 0.8333, 0.523], ["N", 0.0, 0.0, 0.523], ["N", 0.1667, 0.3333, 0.523], ["N", 0.3333, 0.6667, 0.523], ["N", 0.3333, 0.1667, 0.523], ["N", 0.5, 0.5, 0.523], ["N", 0.6667, 0.8333, 0.523], ["N", 0.5, 0.0, 0.523], ["N", 0.6667, 0.3333, 0.523], ["N", 0.8333, 0.6667, 0.523], ["N", 0.8333, 0.1667, 0.523], ["Ga", 0.0, 0.5, 0.4818], ["Ga", 0.1667, 0.8333, 0.4818], ["Ga", 0.0, 0.0, 0.4818], ["Ga", 0.1667, 0.3333, 0.4818], ["Ga", 0.3333, 0.6667, 0.4818], ["Ga", 0.3333, 0.1667, 0.4818], ["Ga", 0.5, 0.5, 0.4818], ["Ga", 0.6667, 0.8333, 0.4818], ["Ga", 0.5, 0.0, 0.4818], ["Ga", 0.6667, 0.3333, 0.4818], ["Ga", 0.8333, 0.6667, 0.4818], ["Ga", 0.8333, 0.1667, 0.4818], ["N", 0.1667, 0.6667, 0.4683], ["N", 0.3333, 1.0, 0.4683], ["N", 0.1667, 0.1667, 0.4683], ["N", 0.3333, 0.5, 0.4683], ["N", 0.5, 0.8333, 0.4683], ["N", 0.5, 0.3333, 0.4683], ["N", 0.6667, 0.6667, 0.4683], ["N", 0.8333, 1.0, 0.4683], ["N", 0.6667, 0.1667, 0.4683], ["N", 0.8333, 0.5, 0.4683], ["N", 0.0, 0.8333, 0.4683], ["N", 1.0, 0.3333, 0.4683], ["Ga", 0.1667, 0.6667, 0.427], ["Ga", 0.3333, 1.0, 0.427], ["Ga", 0.1667, 0.1667, 0.427], ["Ga", 0.3333, 0.5, 0.427], ["Ga", 0.5, 0.8333, 0.427], ["Ga", 0.5, 0.3333, 0.427], ["Ga", 0.6667, 0.6667, 0.427], ["Ga", 0.8333, 1.0, 0.427], ["Ga", 0.6667, 0.1667, 0.427], ["Ga", 0.8333, 0.5, 0.427], ["Ga", 0.0, 0.8333, 0.427], ["Ga", 1.0, 0.3333, 0.427], ["N", 0.0, 0.5, 0.4136], ["N", 0.1667, 0.8333, 0.4136], ["N", 0.0, 0.0, 0.4136], ["N", 0.1667, 0.3333, 0.4136], ["N", 0.3333, 0.6667, 0.4136], ["N", 0.3333, 0.1667, 0.4136], ["N", 0.5, 0.5, 0.4136], ["N", 0.6667, 0.8333, 0.4136], ["N", 0.5, 0.0, 0.4136], ["N", 0.6667, 0.3333, 0.4136], ["N", 0.8333, 0.6667, 0.4136], ["N", 0.8333, 0.1667, 0.4136], ["Ga", 0.0, 0.5, 0.3723], ["Ga", 0.1667, 0.8333, 0.3723], ["Ga", 0.0, 0.0, 0.3723], ["Ga", 0.1667, 0.3333, 0.3723], ["Ga", 0.3333, 0.6667, 0.3723], ["Ga", 0.3333, 0.1667, 0.3723], ["Ga", 0.5, 0.5, 0.3723], ["Ga", 0.6667, 0.8333, 0.3723], ["Ga", 0.5, 0.0, 0.3723], ["Ga", 0.6667, 0.3333, 0.3723], ["Ga", 0.8333, 0.6667, 0.3723], ["Ga", 0.8333, 0.1667, 0.3723], ["N", 0.1667, 0.6667, 0.3588], ["N", 0.3333, 1.0, 0.3588], ["N", 0.1667, 0.1667, 0.3588], ["N", 0.3333, 0.5, 0.3588], ["N", 0.5, 0.8333, 0.3588], ["N", 0.5, 0.3333, 0.3588], ["N", 0.6667, 0.6667, 0.3588], ["N", 0.8333, 1.0, 0.3588], ["N", 0.6667, 0.1667, 0.3588], ["N", 0.8333, 0.5, 0.3588], ["N", 0.0, 0.8333, 0.3588], ["N", 1.0, 0.3333, 0.3588], ["H", 0.3333, 1.0, 0.3373], ["H", 0.1667, 0.1667, 0.3373], ["H", 0.3333, 0.5, 0.3373], ["H", 0.5, 0.8333, 0.3373], ["H", 0.6667, 0.6667, 0.3373], ["H", 0.6667, 0.1667, 0.3373], ["H", 0.8333, 0.5, 0.3373], ["H", 0.0, 0.8333, 0.3373], ["H", 1.0, 0.3333, 0.3373], ["Ga", 0.0062, 0.5026, 0.0001], ["Ga", 0.1826, 0.8545, 0.9987], ["Ga", 0.0004, 0.0003, 0.999], ["Ga", 0.1705, 0.3309, 0.9969], ["Ga", 0.3385, 0.672, 0.9985], ["Ga", 0.3269, 0.1529, 0.0005], ["Ga", 0.5029, 0.5016, 0.0049], ["Ga", 0.6703, 0.8431, 0.9972], ["Ga", 0.5081, 0.0049, 0.0038], ["Ga", 0.6746, 0.3342, 0.0004], ["Ga", 0.8453, 0.6742, 0.9983], ["Ga", 0.8393, 0.1703, 0.9999], ["N", 0.1714, 0.676, 0.0114], ["N", 0.3443, 0.0034, 0.017], ["N", 0.1681, 0.1669, 0.0132], ["N", 0.3347, 0.5004, 0.0123], ["N", 0.5024, 0.8319, 0.0143], ["N", 0.4994, 0.3296, 0.0107], ["N", 0.6717, 0.6711, 0.0109], ["N", 0.8357, 0.0016, 0.0139], ["N", 0.6767, 0.1755, 0.0156], ["N", 0.8386, 0.5046, 0.0129], ["N", 0.009, 0.8381, 0.0135], ["N", 0.0089, 0.3361, 0.0129], ["Ga", 0.1677, 0.6691, 0.0536], ["Ga", 0.3339, 0.9994, 0.0564], ["Ga", 0.1657, 0.1664, 0.0541], ["Ga", 0.3312, 0.4996, 0.0544], ["Ga", 0.5004, 0.8325, 0.0547], ["Ga", 0.4996, 0.3308, 0.0546], ["Ga", 0.6695, 0.67, 0.0541], ["Ga", 0.8336, 0.0002, 0.0542], ["Ga", 0.6687, 0.1679, 0.0555], ["Ga", 0.8348, 0.5012, 0.0542], ["Ga", 0.0021, 0.8347, 0.0542], ["Ga", 0.0009, 0.3328, 0.0541], ["N", 0.0, 0.5, 0.0682], ["N", 0.1667, 0.8333, 0.0682], ["N", 0.0, 0.0, 0.0682], ["N", 0.1667, 0.3333, 0.0682], ["N", 0.3333, 0.6667, 0.0682], ["N", 0.3333, 0.1667, 0.0682], ["N", 0.5, 0.5, 0.0682], ["N", 0.6667, 0.8333, 0.0682], ["N", 0.5, 0.0, 0.0682], ["N", 0.6667, 0.3333, 0.0682], ["N", 0.8333, 0.6667, 0.0682], ["N", 0.8333, 0.1667, 0.0682], ["Ga", 0.0, 0.5, 0.1095], ["Ga", 0.1667, 0.8333, 0.1095], ["Ga", 0.0, 0.0, 0.1095], ["Ga", 0.1667, 0.3333, 0.1095], ["Ga", 0.3333, 0.6667, 0.1095], ["Ga", 0.3333, 0.1667, 0.1095], ["Ga", 0.5, 0.5, 0.1095], ["Ga", 0.6667, 0.8333, 0.1095], ["Ga", 0.5, 0.0, 0.1095], ["Ga", 0.6667, 0.3333, 0.1095], ["Ga", 0.8333, 0.6667, 0.1095], ["Ga", 0.8333, 0.1667, 0.1095], ["N", 0.1667, 0.6667, 0.1229], ["N", 0.3333, 1.0, 0.1229], ["N", 0.1667, 0.1667, 0.1229], ["N", 0.3333, 0.5, 0.1229], ["N", 0.5, 0.8333, 0.1229], ["N", 0.5, 0.3333, 0.1229], ["N", 0.6667, 0.6667, 0.1229], ["N", 0.8333, 1.0, 0.1229], ["N", 0.6667, 0.1667, 0.1229], ["N", 0.8333, 0.5, 0.1229], ["N", 0.0, 0.8333, 0.1229], ["N", 1.0, 0.3333, 0.1229], ["Ga", 0.1667, 0.6667, 0.1642], ["Ga", 0.3333, 1.0, 0.1642], ["Ga", 0.1667, 0.1667, 0.1642], ["Ga", 0.3333, 0.5, 0.1642], ["Ga", 0.5, 0.8333, 0.1642], ["Ga", 0.5, 0.3333, 0.1642], ["Ga", 0.6667, 0.6667, 0.1642], ["Ga", 0.8333, 1.0, 0.1642], ["Ga", 0.6667, 0.1667, 0.1642], ["Ga", 0.8333, 0.5, 0.1642], ["Ga", 0.0, 0.8333, 0.1642], ["Ga", 1.0, 0.3333, 0.1642], ["N", 0.0, 0.5, 0.1777], ["N", 0.1667, 0.8333, 0.1777], ["N", 0.0, 0.0, 0.1777], ["N", 0.1667, 0.3333, 0.1777], ["N", 0.3333, 0.6667, 0.1777], ["N", 0.3333, 0.1667, 0.1777], ["N", 0.5, 0.5, 0.1777], ["N", 0.6667, 0.8333, 0.1777], ["N", 0.5, 0.0, 0.1777], ["N", 0.6667, 0.3333, 0.1777], ["N", 0.8333, 0.6667, 0.1777], ["N", 0.8333, 0.1667, 0.1777], ["Ga", 0.0, 0.5, 0.2189], ["Ga", 0.1667, 0.8333, 0.2189], ["Ga", 0.0, 0.0, 0.2189], ["Ga", 0.1667, 0.3333, 0.2189], ["Ga", 0.3333, 0.6667, 0.2189], ["Ga", 0.3333, 0.1667, 0.2189], ["Ga", 0.5, 0.5, 0.2189], ["Ga", 0.6667, 0.8333, 0.2189], ["Ga", 0.5, 0.0, 0.2189], ["Ga", 0.6667, 0.3333, 0.2189], ["Ga", 0.8333, 0.6667, 0.2189], ["Ga", 0.8333, 0.1667, 0.2189], ["N", 0.1667, 0.6667, 0.2324], ["N", 0.3333, 1.0, 0.2324], ["N", 0.1667, 0.1667, 0.2324], ["N", 0.3333, 0.5, 0.2324], ["N", 0.5, 0.8333, 0.2324], ["N", 0.5, 0.3333, 0.2324], ["N", 0.6667, 0.6667, 0.2324], ["N", 0.8333, 1.0, 0.2324], ["N", 0.6667, 0.1667, 0.2324], ["N", 0.8333, 0.5, 0.2324], ["N", 0.0, 0.8333, 0.2324], ["N", 1.0, 0.3333, 0.2324], ["H", 0.3333, 1.0, 0.2539], ["H", 0.1667, 0.1667, 0.2539], ["H", 0.3333, 0.5, 0.2539], ["H", 0.5, 0.8333, 0.2539], ["H", 0.6667, 0.6667, 0.2539], ["H", 0.6667, 0.1667, 0.2539], ["H", 0.8333, 0.5, 0.2539], ["H", 0.0, 0.8333, 0.2539], ["H", 1.0, 0.3333, 0.2539], ["Si", 0.9565, 0.4542, 0.6649], ["O", 0.312, 0.6524, 0.7109], ["O", 0.2183, 0.3436, 0.9017], ["O", 0.3906, 0.9074, 0.6739], ["Si", 0.7467, 0.9487, 0.6459], ["O", 0.8091, 0.5546, 0.7623], ["O", 0.7554, 0.3294, 0.7929], ["O", 0.8271, 0.8267, 0.9183], ["O", 0.9083, 0.3612, 0.8392], ["O", 0.0094, 0.1975, 0.8694], ["O", 0.2415, 0.0196, 0.9708], ["P", 0.0086, 0.8292, 0.6369], ["O", 0.5345, 0.0873, 0.8743], ["O", 0.4149, 0.7691, 0.9106], ["Si", 0.2437, 0.9858, 0.9363], ["O", 0.2165, 0.1207, 0.9246], ["P", 0.792, 0.0664, 0.8026], ["O", 0.4152, 0.3497, 0.6616], ["P", 0.4663, 0.0455, 0.6945], ["O", 0.405, 0.0663, 0.9197], ["O", 0.1446, 0.8328, 0.6286], ["O", 0.514, 0.7889, 0.752], ["O", 0.0311, 0.6199, 0.8547], ["P", 0.5786, 0.6912, 0.7571], ["O", 0.582, 0.5095, 0.8279], ["P", 0.7253, 0.402, 0.9311], ["O", 0.5841, 0.8822, 0.6582], ["O", 0.0126, 0.9638, 0.6278], ["O", 0.1335, 0.0866, 0.8423], ["O", 0.697, 0.3601, 0.9614], ["Si", 0.4663, 0.2436, 0.6475], ["O", 0.9989, 0.4462, 0.7652], ["P", 0.8994, 0.6698, 0.7813], ["O", 0.7073, 0.9412, 0.7861], ["O", 0.5315, 0.0358, 0.9668], ["Si", 0.873, 0.8045, 0.7351], ["O", 0.9094, 0.0684, 0.8214], ["O", 0.34, 0.5194, 0.6724], ["O", 0.1683, 0.3919, 0.7147], ["Si", 0.75, 0.2824, 0.8255], ["O", 0.5076, 0.3941, 0.8791], ["O", 0.8263, 0.9518, 0.6751], ["O", 0.6138, 0.6605, 0.7855], ["P", 0.7768, 0.8028, 0.8875], ["O", 0.6546, 0.3253, 0.8429], ["O", 0.7137, 0.1186, 0.823], ["Si", 0.6851, 0.6712, 0.8186], ["O", 0.2488, 0.3441, 0.8499], ["O", 0.0462, 0.6839, 0.7878], ["O", 0.3907, 0.0127, 0.7209], ["Si", 0.8466, 0.3102, 0.7683], ["O", 0.6483, 0.2746, 0.9113], ["P", 0.0132, 0.4637, 0.9305], ["O", 0.0168, 0.4695, 0.9625], ["O", 0.7022, 0.7388, 0.7366], ["Si", 0.9404, 0.8412, 0.9426], ["O", 0.8673, 0.122, 0.7128], ["Si", 0.358, 0.6521, 0.7436], ["O", 0.3922, 0.242, 0.8349], ["P", 0.4527, 0.8781, 0.6466], ["O", 0.1277, 0.4608, 0.8669], ["O", 0.6246, 0.0863, 0.6968], ["O", 0.741, 0.6643, 0.8767], ["O", 0.2212, 0.3542, 0.6314], ["Si", 0.2919, 0.719, 0.9355], ["O", 0.1284, 0.5302, 0.8159], ["Si", 0.2502, 0.274, 0.9319], ["O", 0.941, 0.815, 0.7658], ["O", 0.7749, 0.2678, 0.7374], ["O", 0.0761, 0.1444, 0.6835], ["O", 0.884, 0.6933, 0.6259], ["P", 0.8648, 0.6702, 0.6836], ["O", 0.4396, 0.5576, 0.7464], ["P", 0.489, 0.7125, 0.891], ["O", 0.8801, 0.1931, 0.7819], ["O", 0.8044, 0.0987, 0.6309], ["O", 0.3542, 0.7399, 0.6321], ["O", 0.4202, 0.3705, 0.9326], ["O", 0.6498, 0.8344, 0.8887], ["O", 0.2507, 0.6429, 0.7669], ["O", 0.6304, 0.0445, 0.919], ["O", 0.3392, 0.1442, 0.6276], ["P", 0.249, 0.2284, 0.8284], ["O", 0.9002, 0.932, 0.8721], ["P", 0.045, 0.5041, 0.8446], ["O", 0.6491, 0.8771, 0.9602], ["O", 0.8572, 0.3128, 0.6821], ["P", 0.5439, 0.1042, 0.9048], ["O", 0.6145, 0.3258, 0.6314], ["O", 0.7062, 0.8019, 0.8339], ["O", 0.3306, 0.6479, 0.9606], ["P", 0.3594, 0.4367, 0.6474], ["O", 0.4947, 0.0025, 0.6273], ["O", 0.8084, 0.1547, 0.9622], ["Si", 0.541, 0.3752, 0.8469], ["O", 0.5049, 0.6043, 0.91], ["O", 0.8375, 0.6778, 0.8097], ["P", 0.2245, 0.507, 0.6947], ["P", 0.1471, 0.3346, 0.874], ["O", 0.4741, 0.5414, 0.6279], ["O", 0.9424, 0.9556, 0.7205], ["Si", 0.9762, 0.057, 0.8506], ["Si", 0.7819, 0.2032, 0.7074], ["O", 0.0817, 0.8682, 0.9267], ["O", 0.1873, 0.3051, 0.9592], ["O", 0.7233, 0.6374, 0.677], ["O", 0.9621, 0.9697, 0.9619], ["O", 0.2715, 0.8447, 0.9461], ["O", 0.6764, 0.5052, 0.923], ["O", 0.4734, 0.1644, 0.676], ["O", 0.1447, 0.5998, 0.9198], ["O", 0.9084, 0.5622, 0.6762], ["O", 0.2222, 0.252, 0.7995], ["O", 0.727, 0.829, 0.6246], ["Si", 0.1055, 0.5752, 0.7842], ["Si", 0.6593, 0.0255, 0.9526], ["O", 0.9574, 0.445, 0.6316], ["O", 0.1206, 0.5246, 0.6756], ["O", 0.8816, 0.4873, 0.9228], ["O", 0.9901, 0.8139, 0.6697], ["O", 0.4193, 0.6556, 0.8642], ["Si", 0.528, 0.4714, 0.9088], ["P", 0.9414, 0.0533, 0.6964], ["O", 0.9876, 0.3375, 0.9155], ["O", 0.8746, 0.6967, 0.9606], ["O", 0.9096, 0.7078, 0.7151]]}, "structure_after_r2scan": {"lattice_angstrom": [[9.567, 5.524, 0.0], [-9.567, 5.524, 0.0], [0.0, 0.0, 47.457]], "sites_fractional": [["Ga", 0.9922, 0.4929, 0.5943], ["Ga", 0.1662, 0.8334, 0.5897], ["Ga", 0.9997, 0.9979, 0.5895], ["Ga", 0.1712, 0.3359, 0.5925], ["Ga", 0.3367, 0.6758, 0.5928], ["Ga", 0.3313, 0.1633, 0.5901], ["Ga", 0.4975, 0.5042, 0.5904], ["Ga", 0.6733, 0.832, 0.5891], ["Ga", 0.5014, 0.003, 0.5885], ["Ga", 0.6587, 0.3331, 0.5941], ["Ga", 0.8344, 0.6668, 0.5887], ["Ga", 0.8297, 0.1585, 0.5941], ["N", 0.1628, 0.6618, 0.5798], ["N", 0.3323, 0.9972, 0.5763], ["N", 0.1663, 0.1683, 0.5781], ["N", 0.3307, 0.5065, 0.578], ["N", 0.5041, 0.8347, 0.5777], ["N", 0.496, 0.3359, 0.5777], ["N", 0.6659, 0.6623, 0.5766], ["N", 0.8368, 0.0019, 0.5764], ["N", 0.6697, 0.1718, 0.5789], ["N", 0.829, 0.4947, 0.5788], ["N", 0.0014, 0.8335, 0.5753], ["N", 0.9989, 0.3288, 0.5805], ["Ga", 0.1657, 0.6651, 0.5374], ["Ga", 0.3328, 0.9996, 0.5357], ["Ga", 0.1666, 0.1673, 0.5367], ["Ga", 0.3326, 0.5009, 0.5368], ["Ga", 0.5002, 0.8329, 0.5364], ["Ga", 0.5003, 0.3341, 0.5367], ["Ga", 0.6665, 0.6657, 0.5358], ["Ga", 0.8343, 0.0012, 0.5361], ["Ga", 0.6685, 0.1688, 0.5373], ["Ga", 0.8325, 0.4983, 0.5373], ["Ga", 0.0003, 0.8337, 0.5353], ["Ga", 0.9996, 0.3322, 0.5381], ["N", 0.0, 0.5, 0.523], ["N", 0.1667, 0.8333, 0.523], ["N", 0.0, 0.0, 0.523], ["N", 0.1667, 0.3333, 0.523], ["N", 0.3333, 0.6667, 0.523], ["N", 0.3333, 0.1667, 0.523], ["N", 0.5, 0.5, 0.523], ["N", 0.6667, 0.8333, 0.523], ["N", 0.5, 0.0, 0.523], ["N", 0.6667, 0.3333, 0.523], ["N", 0.8333, 0.6667, 0.523], ["N", 0.8333, 0.1667, 0.523], ["Ga", 0.0, 0.5, 0.4818], ["Ga", 0.1667, 0.8333, 0.4818], ["Ga", 0.0, 0.0, 0.4818], ["Ga", 0.1667, 0.3333, 0.4818], ["Ga", 0.3333, 0.6667, 0.4818], ["Ga", 0.3333, 0.1667, 0.4818], ["Ga", 0.5, 0.5, 0.4818], ["Ga", 0.6667, 0.8333, 0.4818], ["Ga", 0.5, 0.0, 0.4818], ["Ga", 0.6667, 0.3333, 0.4818], ["Ga", 0.8333, 0.6667, 0.4818], ["Ga", 0.8333, 0.1667, 0.4818], ["N", 0.1667, 0.6667, 0.4683], ["N", 0.3333, 1.0, 0.4683], ["N", 0.1667, 0.1667, 0.4683], ["N", 0.3333, 0.5, 0.4683], ["N", 0.5, 0.8333, 0.4683], ["N", 0.5, 0.3333, 0.4683], ["N", 0.6667, 0.6667, 0.4683], ["N", 0.8333, 1.0, 0.4683], ["N", 0.6667, 0.1667, 0.4683], ["N", 0.8333, 0.5, 0.4683], ["N", 0.0, 0.8333, 0.4683], ["N", 1.0, 0.3333, 0.4683], ["Ga", 0.1667, 0.6667, 0.427], ["Ga", 0.3333, 1.0, 0.427], ["Ga", 0.1667, 0.1667, 0.427], ["Ga", 0.3333, 0.5, 0.427], ["Ga", 0.5, 0.8333, 0.427], ["Ga", 0.5, 0.3333, 0.427], ["Ga", 0.6667, 0.6667, 0.427], ["Ga", 0.8333, 1.0, 0.427], ["Ga", 0.6667, 0.1667, 0.427], ["Ga", 0.8333, 0.5, 0.427], ["Ga", 0.0, 0.8333, 0.427], ["Ga", 1.0, 0.3333, 0.427], ["N", 0.0, 0.5, 0.4136], ["N", 0.1667, 0.8333, 0.4136], ["N", 0.0, 0.0, 0.4136], ["N", 0.1667, 0.3333, 0.4136], ["N", 0.3333, 0.6667, 0.4136], ["N", 0.3333, 0.1667, 0.4136], ["N", 0.5, 0.5, 0.4136], ["N", 0.6667, 0.8333, 0.4136], ["N", 0.5, 0.0, 0.4136], ["N", 0.6667, 0.3333, 0.4136], ["N", 0.8333, 0.6667, 0.4136], ["N", 0.8333, 0.1667, 0.4136], ["Ga", 0.0, 0.5, 0.3723], ["Ga", 0.1667, 0.8333, 0.3723], ["Ga", 0.0, 0.0, 0.3723], ["Ga", 0.1667, 0.3333, 0.3723], ["Ga", 0.3333, 0.6667, 0.3723], ["Ga", 0.3333, 0.1667, 0.3723], ["Ga", 0.5, 0.5, 0.3723], ["Ga", 0.6667, 0.8333, 0.3723], ["Ga", 0.5, 0.0, 0.3723], ["Ga", 0.6667, 0.3333, 0.3723], ["Ga", 0.8333, 0.6667, 0.3723], ["Ga", 0.8333, 0.1667, 0.3723], ["N", 0.1667, 0.6667, 0.3588], ["N", 0.3333, 1.0, 0.3588], ["N", 0.1667, 0.1667, 0.3588], ["N", 0.3333, 0.5, 0.3588], ["N", 0.5, 0.8333, 0.3588], ["N", 0.5, 0.3333, 0.3588], ["N", 0.6667, 0.6667, 0.3588], ["N", 0.8333, 1.0, 0.3588], ["N", 0.6667, 0.1667, 0.3588], ["N", 0.8333, 0.5, 0.3588], ["N", 0.0, 0.8333, 0.3588], ["N", 1.0, 0.3333, 0.3588], ["H", 0.3333, 1.0, 0.3373], ["H", 0.1667, 0.1667, 0.3373], ["H", 0.3333, 0.5, 0.3373], ["H", 0.5, 0.8333, 0.3373], ["H", 0.6667, 0.6667, 0.3373], ["H", 0.6667, 0.1667, 0.3373], ["H", 0.8333, 0.5, 0.3373], ["H", 0.0, 0.8333, 0.3373], ["H", 1.0, 0.3333, 0.3373], ["Ga", 0.0037, 0.5012, 0.0003], ["Ga", 0.179, 0.8526, 0.9991], ["Ga", 0.9969, 0.998, 0.9989], ["Ga", 0.1682, 0.3294, 0.997], ["Ga", 0.3357, 0.6711, 0.9984], ["Ga", 0.3235, 0.1502, 0.0002], ["Ga", 0.5003, 0.5006, 0.0047], ["Ga", 0.6677, 0.8418, 0.9974], ["Ga", 0.505, 0.0034, 0.0041], ["Ga", 0.6716, 0.3333, 0.0003], ["Ga", 0.8421, 0.6725, 0.9984], ["Ga", 0.8358, 0.1685, 0.9996], ["N", 0.1688, 0.6747, 0.0115], ["N", 0.3413, 0.0021, 0.0172], ["N", 0.1654, 0.1649, 0.013], ["N", 0.3322, 0.4995, 0.0123], ["N", 0.4998, 0.8304, 0.0144], ["N", 0.4967, 0.3284, 0.0108], ["N", 0.6694, 0.6702, 0.0112], ["N", 0.8333, 0.0009, 0.0139], ["N", 0.6741, 0.1745, 0.0155], ["N", 0.836, 0.5032, 0.0128], ["N", 0.0059, 0.8364, 0.0136], ["N", 0.0062, 0.3342, 0.0128], ["Ga", 0.1673, 0.669, 0.0536], ["Ga", 0.3337, 0.9994, 0.0565], ["Ga", 0.1654, 0.1661, 0.054], ["Ga", 0.3309, 0.4996, 0.0543], ["Ga", 0.5001, 0.8322, 0.0547], ["Ga", 0.4992, 0.3306, 0.0545], ["Ga", 0.6691, 0.6699, 0.0541], ["Ga", 0.8333, 0.0002, 0.0542], ["Ga", 0.6685, 0.1679, 0.0554], ["Ga", 0.8343, 0.501, 0.0542], ["Ga", 0.0015, 0.8344, 0.0542], ["Ga", 0.0005, 0.3323, 0.054], ["N", 0.0, 0.5, 0.0682], ["N", 0.1667, 0.8333, 0.0682], ["N", 0.0, 0.0, 0.0682], ["N", 0.1667, 0.3333, 0.0682], ["N", 0.3333, 0.6667, 0.0682], ["N", 0.3333, 0.1667, 0.0682], ["N", 0.5, 0.5, 0.0682], ["N", 0.6667, 0.8333, 0.0682], ["N", 0.5, 0.0, 0.0682], ["N", 0.6667, 0.3333, 0.0682], ["N", 0.8333, 0.6667, 0.0682], ["N", 0.8333, 0.1667, 0.0682], ["Ga", 0.0, 0.5, 0.1095], ["Ga", 0.1667, 0.8333, 0.1095], ["Ga", 0.0, 0.0, 0.1095], ["Ga", 0.1667, 0.3333, 0.1095], ["Ga", 0.3333, 0.6667, 0.1095], ["Ga", 0.3333, 0.1667, 0.1095], ["Ga", 0.5, 0.5, 0.1095], ["Ga", 0.6667, 0.8333, 0.1095], ["Ga", 0.5, 0.0, 0.1095], ["Ga", 0.6667, 0.3333, 0.1095], ["Ga", 0.8333, 0.6667, 0.1095], ["Ga", 0.8333, 0.1667, 0.1095], ["N", 0.1667, 0.6667, 0.1229], ["N", 0.3333, 1.0, 0.1229], ["N", 0.1667, 0.1667, 0.1229], ["N", 0.3333, 0.5, 0.1229], ["N", 0.5, 0.8333, 0.1229], ["N", 0.5, 0.3333, 0.1229], ["N", 0.6667, 0.6667, 0.1229], ["N", 0.8333, 1.0, 0.1229], ["N", 0.6667, 0.1667, 0.1229], ["N", 0.8333, 0.5, 0.1229], ["N", 0.0, 0.8333, 0.1229], ["N", 1.0, 0.3333, 0.1229], ["Ga", 0.1667, 0.6667, 0.1642], ["Ga", 0.3333, 1.0, 0.1642], ["Ga", 0.1667, 0.1667, 0.1642], ["Ga", 0.3333, 0.5, 0.1642], ["Ga", 0.5, 0.8333, 0.1642], ["Ga", 0.5, 0.3333, 0.1642], ["Ga", 0.6667, 0.6667, 0.1642], ["Ga", 0.8333, 1.0, 0.1642], ["Ga", 0.6667, 0.1667, 0.1642], ["Ga", 0.8333, 0.5, 0.1642], ["Ga", 0.0, 0.8333, 0.1642], ["Ga", 1.0, 0.3333, 0.1642], ["N", 0.0, 0.5, 0.1777], ["N", 0.1667, 0.8333, 0.1777], ["N", 0.0, 0.0, 0.1777], ["N", 0.1667, 0.3333, 0.1777], ["N", 0.3333, 0.6667, 0.1777], ["N", 0.3333, 0.1667, 0.1777], ["N", 0.5, 0.5, 0.1777], ["N", 0.6667, 0.8333, 0.1777], ["N", 0.5, 0.0, 0.1777], ["N", 0.6667, 0.3333, 0.1777], ["N", 0.8333, 0.6667, 0.1777], ["N", 0.8333, 0.1667, 0.1777], ["Ga", 0.0, 0.5, 0.2189], ["Ga", 0.1667, 0.8333, 0.2189], ["Ga", 0.0, 0.0, 0.2189], ["Ga", 0.1667, 0.3333, 0.2189], ["Ga", 0.3333, 0.6667, 0.2189], ["Ga", 0.3333, 0.1667, 0.2189], ["Ga", 0.5, 0.5, 0.2189], ["Ga", 0.6667, 0.8333, 0.2189], ["Ga", 0.5, 0.0, 0.2189], ["Ga", 0.6667, 0.3333, 0.2189], ["Ga", 0.8333, 0.6667, 0.2189], ["Ga", 0.8333, 0.1667, 0.2189], ["N", 0.1667, 0.6667, 0.2324], ["N", 0.3333, 1.0, 0.2324], ["N", 0.1667, 0.1667, 0.2324], ["N", 0.3333, 0.5, 0.2324], ["N", 0.5, 0.8333, 0.2324], ["N", 0.5, 0.3333, 0.2324], ["N", 0.6667, 0.6667, 0.2324], ["N", 0.8333, 1.0, 0.2324], ["N", 0.6667, 0.1667, 0.2324], ["N", 0.8333, 0.5, 0.2324], ["N", 0.0, 0.8333, 0.2324], ["N", 1.0, 0.3333, 0.2324], ["H", 0.3333, 1.0, 0.2539], ["H", 0.1667, 0.1667, 0.2539], ["H", 0.3333, 0.5, 0.2539], ["H", 0.5, 0.8333, 0.2539], ["H", 0.6667, 0.6667, 0.2539], ["H", 0.6667, 0.1667, 0.2539], ["H", 0.8333, 0.5, 0.2539], ["H", 0.0, 0.8333, 0.2539], ["H", 1.0, 0.3333, 0.2539], ["Si", 0.952, 0.4558, 0.6652], ["O", 0.304, 0.6517, 0.7111], ["O", 0.2072, 0.3384, 0.9014], ["O", 0.3858, 0.907, 0.6738], ["Si", 0.7442, 0.95, 0.6464], ["O", 0.8023, 0.555, 0.7617], ["O", 0.7457, 0.3265, 0.7923], ["O", 0.8151, 0.8208, 0.918], ["O", 0.8911, 0.3462, 0.8389], ["O", 0.9979, 0.1849, 0.8703], ["O", 0.2348, 0.013, 0.9708], ["P", 0.0073, 0.8316, 0.6371], ["O", 0.5216, 0.0776, 0.8745], ["O", 0.4042, 0.7605, 0.9099], ["Si", 0.233, 0.9797, 0.936], ["O", 0.205, 0.1149, 0.9249], ["P", 0.7829, 0.0609, 0.8013], ["O", 0.4105, 0.3489, 0.6622], ["P", 0.459, 0.0443, 0.6946], ["O", 0.3963, 0.0643, 0.9201], ["O", 0.1437, 0.8358, 0.6289], ["O", 0.5039, 0.7894, 0.7529], ["O", 0.0096, 0.6038, 0.855], ["P", 0.5727, 0.6949, 0.7575], ["O", 0.5728, 0.5031, 0.8274], ["P", 0.7159, 0.3957, 0.9307], ["O", 0.5821, 0.8849, 0.659], ["O", 0.0098, 0.9655, 0.6281], ["O", 0.1204, 0.0779, 0.8413], ["O", 0.6878, 0.3554, 0.9611], ["Si", 0.4625, 0.2442, 0.6477], ["O", 0.9896, 0.4436, 0.7648], ["P", 0.8914, 0.6683, 0.781], ["O", 0.7091, 0.9354, 0.7844], ["O", 0.5211, 0.0273, 0.9669], ["Si", 0.8681, 0.8102, 0.7357], ["O", 0.8969, 0.0675, 0.8218], ["O", 0.3371, 0.5189, 0.673], ["O", 0.1681, 0.3926, 0.7158], ["Si", 0.734, 0.2712, 0.8245], ["O", 0.4961, 0.3848, 0.8783], ["O", 0.8238, 0.9532, 0.6756], ["O", 0.6046, 0.6576, 0.7855], ["P", 0.7648, 0.7937, 0.8871], ["O", 0.6376, 0.3117, 0.8421], ["O", 0.6956, 0.1071, 0.8206], ["Si", 0.6753, 0.6659, 0.8184], ["O", 0.2344, 0.3343, 0.8496], ["O", 0.0371, 0.6801, 0.7879], ["O", 0.3809, 0.0107, 0.7206], ["Si", 0.8375, 0.3079, 0.7679], ["O", 0.6388, 0.2673, 0.9113], ["P", 0.0028, 0.4553, 0.9309], ["O", 0.0058, 0.4653, 0.9628], ["O", 0.6976, 0.7459, 0.7372], ["Si", 0.9291, 0.8358, 0.9422], ["O", 0.8636, 0.1272, 0.7122], ["Si", 0.3502, 0.6503, 0.7439], ["O", 0.378, 0.2355, 0.8338], ["P", 0.4511, 0.8792, 0.6468], ["O", 0.1089, 0.4471, 0.8667], ["O", 0.6169, 0.0847, 0.6971], ["O", 0.7282, 0.6536, 0.8773], ["O", 0.2184, 0.3564, 0.6318], ["Si", 0.2821, 0.7123, 0.9347], ["O", 0.1116, 0.5199, 0.8159], ["Si", 0.2417, 0.2697, 0.9315], ["O", 0.9349, 0.8159, 0.7664], ["O", 0.7655, 0.2672, 0.7371], ["O", 0.0733, 0.1476, 0.6839], ["O", 0.883, 0.6955, 0.6262], ["P", 0.8647, 0.674, 0.684], ["O", 0.436, 0.5603, 0.7461], ["P", 0.4772, 0.7032, 0.8902], ["O", 0.8703, 0.19, 0.7812], ["O", 0.8029, 0.0999, 0.6313], ["O", 0.3534, 0.7407, 0.6323], ["O", 0.4116, 0.363, 0.9317], ["O", 0.6379, 0.8255, 0.8883], ["O", 0.2418, 0.6371, 0.7675], ["O", 0.6178, 0.0365, 0.9191], ["O", 0.3356, 0.1462, 0.6277], ["P", 0.2342, 0.221, 0.8274], ["O", 0.8898, 0.9209, 0.8716], ["P", 0.0262, 0.4905, 0.8445], ["O", 0.6425, 0.8722, 0.9605], ["O", 0.8466, 0.3141, 0.6817], ["P", 0.5328, 0.0976, 0.9049], ["O", 0.6109, 0.3263, 0.6317], ["O", 0.6964, 0.7955, 0.8341], ["O", 0.3226, 0.6467, 0.9606], ["P", 0.3566, 0.4372, 0.6478], ["O", 0.4937, 0.0034, 0.6274], ["O", 0.798, 0.1494, 0.9623], ["Si", 0.5278, 0.3666, 0.8459], ["O", 0.4925, 0.5953, 0.9095], ["O", 0.8279, 0.6725, 0.8095], ["P", 0.2204, 0.5051, 0.6952], ["P", 0.134, 0.3246, 0.8738], ["O", 0.4722, 0.541, 0.6284], ["O", 0.9385, 0.962, 0.7214], ["Si", 0.9634, 0.0475, 0.8502], ["Si", 0.774, 0.2041, 0.7071], ["O", 0.0702, 0.8639, 0.9262], ["O", 0.1838, 0.3045, 0.9592], ["O", 0.7225, 0.6353, 0.6766], ["O", 0.9519, 0.963, 0.9622], ["O", 0.2601, 0.838, 0.9444], ["O", 0.6669, 0.4984, 0.9225], ["O", 0.4681, 0.164, 0.6761], ["O", 0.135, 0.5891, 0.9198], ["O", 0.915, 0.5696, 0.678], ["O", 0.2059, 0.2459, 0.7989], ["O", 0.7218, 0.829, 0.6253], ["Si", 0.0954, 0.5705, 0.7843], ["Si", 0.6497, 0.019, 0.9526], ["O", 0.9521, 0.4492, 0.6318], ["O", 0.1149, 0.5172, 0.6758], ["O", 0.8725, 0.4796, 0.9225], ["O", 0.9891, 0.8174, 0.6699], ["O", 0.4063, 0.6455, 0.8636], ["Si", 0.5192, 0.4644, 0.9078], ["P", 0.9386, 0.0576, 0.6967], ["O", 0.9768, 0.3266, 0.917], ["O", 0.8645, 0.692, 0.9606], ["O", 0.905, 0.7146, 0.7154]]}, "definitions": "The barrier for holes is the channel's valence edge less the insulator's, and that for electrons is the insulator's conduction edge less the channel's. By our own rule, the glass's valence edge passes over one filled level for every 20 anions, which in oxides usually puts it 0.2 to 0.7 eV under the highest, and with nitrogen can put it further. Its conduction edge passes over up to as many empty levels that are spread over fewer than ten atoms.", "run_times": ["r²SCAN and HSE06 on the channel's crystal (4 atoms): 11 s on 16 vCPUs (Intel Xeon).", "melt, quench and vibrations of the glass with PET-MAD, 6 runs (117 atoms): 1,514 to 3,008 s each on 4 vCPUs (AMD EPYC, Intel Xeon).", "r²SCAN relaxation of the glass in the DFT code, 6 runs (117 atoms): 183 to 1,057 s each on 16 vCPUs (AMD EPYC).", "levels of the glass in the DFT code, once with HSE06 and twice with dielectric-dependent PBE0, 6 runs (117 atoms): 254 to 480 s each on 16 vCPUs (AMD EPYC).", "melt and quench of the insulator on the channel with PET-MAD, 10 runs (294 atoms): 775 to 1,729 s each on 16 vCPUs (AMD EPYC, Intel Xeon).", "r²SCAN relaxation of the stack in the DFT code, 10 runs (384 atoms): 437 to 1,149 s each on 16 vCPUs (AMD EPYC, Intel Xeon)."]}